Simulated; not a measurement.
{"formula": "Mg2SnSiAs4", "space_group": "I-4", "property": "band gap under pressure", "method": {"name": "r²SCAN+rVV10, from cells of slightly less and more volume with the shape and atoms relaxed, at 0 K", "program": "dft", "known_error": "In our tests of r²SCAN on nine mostly stiff crystals without moments, the gap's dE/d ln V was on average 1.0 eV from the measured one and its dE/dP 7 meV per GPa, though a soft crystal's error per GPa can be many times that."}, "notes": ["The slopes leave out spin–orbit coupling, which can change them.", "The remaining notes are on the crystal's structure and ground state.", "The gap in r²SCAN+rVV10 is typically 20 to 30% too narrow, by our tests."], "structure": {"cell": {"a": 5.98, "c": 11.289}, "sites": [["Mg", "2a", 0, 0, 0], ["Mg", "2c", 0, 0.5, 0.25], ["Sn", "2b", 0, 0, 0.5], ["Si", "2d", 0, 0.5, 0.75], ["As", "8g", 0.2298, 0.268, 0.8665]], "relaxed_in": "r²SCAN+rVV10", "starting_structure": "a calculated one from the Open Quantum Materials Database"}, "values": {"gap_slope_with_pressure_meV_per_GPa": null, "gap_slope_with_log_volume_eV": null, "least_direct_gap_slope_with_log_volume_eV": -5.91, "hydrostatic_bulk_modulus_GPa": 60.5}, "ground_state": {"method": "r²SCAN+rVV10", "program": "dft", "energy_above_hull_meV_per_atom": 3, "band_gap_eV": 1.59, "band_gap_with_spin_orbit_eV": 1.53, "magnetic_order": "none"}, "notes_on_the_results": {"notes": ["With 2% less and more volume (steps of 0.02 in ln V), and the shape and atoms relaxed, the pressure changes by +1.26 and −1.16 GPa, which is a bulk modulus of 60.5 GPa. Each 1% of volume changes a by 0.30% and c by 0.40%.", "The r²SCAN+rVV10 gap changes by +70 meV when squeezed and by −117 meV when stretched. Those make no single slope, as the bottom of the conduction bands moves to another k-point when squeezed. The squeezed side alone gives a dE/d ln V of −3.51 eV and the stretched side −5.86, and neither counts as a result.", "The least direct gap changes by +119 meV when squeezed and by −117 meV when stretched, so its dE/d ln V is −5.91 eV and its dE/dP is 97.6 meV per GPa."]}, "run_times": {"this_property": ["r²SCAN+rVV10 relaxation in a fixed cell, 7 runs (8 atoms, 200 k-points): from 8 s (1 step) to 40 s (3 steps) on 16 vCPUs (AMD EPYC), summing to 2.4 min.", "r²SCAN+rVV10 single point with band energies, 3 runs (8 atoms, 4×4×4 k-mesh, bands at 44 k-points): 28 to 31 s each on 4 vCPUs (Intel Xeon), summing to 89 s.", "Together these used 45 vCPU-minutes."]}}